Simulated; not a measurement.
{"formula": "BiMnRhO6", "space_group": "P4_2nm", "property": "magnetocrystalline anisotropy and orbital moments", "method": {"name": "r²SCAN with spin–orbit coupling, by second variation with a local stand-in for r²SCAN's exchange–correlation kernel in the spins' response", "program": "dft", "known_error": "On 20 ferromagnetic metals in our tests, given their measured structures and orders, it had the measured easy direction for 15 and the anisotropy constant within a factor of two for 10, but another order can reverse its sign."}, "notes": ["The finest k-mesh has 1,728 points, with 118 empty bands and a smearing of 0.1 eV.", "An element's sites are numbered as they come in the structure.", "The remaining notes are on the crystal's structure and ground state.", "r²SCAN+U can choose the wrong magnetic order, or give one to a crystal that really has none."], "caution": "The crystal's structure or ground state is in some doubt; see the notes after the results.", "values": {"anisotropy_constant_MJ_per_m3": null}, "structure": {"cell": {"a": 4.656, "c": 9.428}, "sites": [["Bi", "2a", 0, 0, 0], ["Mn", "2a", 0, 0, 0.3328], ["Rh", "2a", 0, 0, 0.6678], ["O", "4c", 0.179, 0.179, 0.4942], ["O", "4c", 0.2019, 0.2019, 0.825], ["O", "4c", 0.198, 0.198, 0.1776]], "relaxed_in": "r²SCAN+U (U = 1.7 eV on Mn)", "starting_structure": "a calculated one from the Alexandria database"}, "ground_state": {"method": "r²SCAN+U", "program": "dft", "energy_above_hull_meV_per_atom": 114, "magnetic_order": "ferromagnetic"}, "notes_on_the_results": {"notes": ["None of the figures below is given as a value, since it is an oxide or a halide that comes out as a metal, which is often false and then spoils the anisotropy.", "Spin–orbit coupling is added to the collinear state by second variation. In r²SCAN the spin moments within atomic spheres are Mn 2.69, Rh 0.16, O2 0.03, O3 0.04 μB. This calculation leaves out the U, so its moments and gap differ from the ground state's. The net spin moment gives μ₀M = 0.40 T.", "The spins come out lying in the plane at right angles to c. Along c they cost 0.68 meV per magnetic atom more, so K = −1.07 MJ/m³, to within about 0.07 from the k-points and their smearing.", "Orbital moments within atomic spheres, in second variation, with the spins along c and then along a, and positive where parallel to the atom's spin: Mn −0.011 and −0.018; Rh 0.010 and 0.015 μB.", "The remaining notes are on the crystal's structure and ground state.", "The crystal comes out as a metal with its U, which suits insulators: a U favours moments, and an order of charges or orbitals that would open a gap can be missed."]}, "run_times": {"this_property": ["r²SCAN single point with force-theorem magnetic anisotropy, 2 runs (18 atoms, 216 k-points, spin-polarised): 51 s and 2.8 min (1,728-point k-mesh for the non-self-consistent bands) on 16 vCPUs (AMD EPYC).", "pymatgen, Ewald sums of magnetic dipoles: 1 s on 4 vCPUs (AMD EPYC).", "Together these used 58 vCPU-minutes."]}}